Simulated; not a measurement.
{"formula": "CePt2", "space_group": "Fd-3m", "property": "cell", "units": {"volume": "Å³ per atom", "a": "Å"}, "notes": ["A calculated cell leaves out zero-point and thermal expansion, unless its method names them.", "The starting structure is a calculated one from the Materials Project, with 6 atoms in the primitive cell.", "Each ground state has the lowest of a few collinear magnetic orders, which needn't be the real crystal's.", "A method without structure_from relaxed the crystal itself. Its time sums all of its runs on this crystal, with any search of magnetic orders. A method with structure_from starts from that ground state, whose runs its time leaves out, and so does one with relaxed_again_from, which then relaxes the crystal by its own method. Runs on elements and free atoms, which many crystals share, are mostly left out too. Machines differ, so like runs' times can differ severalfold. K-points are counted before symmetry."], "calculated": {"learned potentials": [{"method": "MACE-MPA-0 (a learned potential that was trained on PBE), at its own relaxed structure and not DFT's", "program": "UPET 0.3.1; MACE 0.3.16; ASE 3.30", "calculation": "a look by learned potentials", "values": {"volume": 19.48}, "vCPU_hours": 0.25, "longest_run": "The learned potentials MACE-MPA-0, PET-MAD, PET-OMat and PET-OMATPES, relaxation in each (1 atom): 28 s on 4 vCPUs (AMD EPYC)", "time_is_shared_with": ["PET-OMATPES", "PET-OMat"]}, {"method": "PET-OMat (a learned potential that was trained on PBE), at its own relaxed structure and not DFT's", "program": "UPET 0.3.1; MACE 0.3.16; ASE 3.30", "calculation": "a look by learned potentials", "values": {"volume": 19.48}, "vCPU_hours": 0.25, "longest_run": "The learned potentials MACE-MPA-0, PET-MAD, PET-OMat and PET-OMATPES, relaxation in each (1 atom): 28 s on 4 vCPUs (AMD EPYC)", "time_is_shared_with": ["PET-OMATPES", "MACE-MPA-0"]}, {"method": "PET-OMATPES (a learned potential that was trained on r²SCAN), at its own relaxed structure and not DFT's", "program": "UPET 0.3.1; MACE 0.3.16; ASE 3.30", "calculation": "a look by learned potentials", "values": {"volume": 19.08}, "vCPU_hours": 0.25, "longest_run": "The learned potentials MACE-MPA-0, PET-MAD, PET-OMat and PET-OMATPES, relaxation in each (1 atom): 28 s on 4 vCPUs (AMD EPYC)", "time_is_shared_with": ["PET-OMat", "MACE-MPA-0"]}], "the local density approximation": [{"method": "LDA", "program": "our DFT code", "values": {"volume": 18.26, "a": 7.596}, "magnetic_order": "ferromagnetic, undecided", "vCPU_hours": 3.4, "longest_run": "Our DFT code, LDA single point (12 atoms, 512 k-points, spin-polarised): 1.7 min on 16 vCPUs (AMD EPYC)"}], "GGAs": [{"method": "BLYP", "program": "our DFT code", "values": {"volume": 20.92, "a": 7.948}, "magnetic_order": "ferromagnetic", "vCPU_hours": 17, "longest_run": "Our DFT code, BLYP relaxation (12 atoms, 512 k-points, spin-polarised, 4 steps): 12 min on 16 vCPUs (Intel Xeon)"}, {"method": "PBE", "program": "VASP 6.6.1", "values": {"volume": 19.52, "a": 7.767}, "magnetic_order": "antiferromagnetic"}, {"method": "PBE", "program": "our DFT code", "values": {"volume": 19.55, "a": 7.77}, "magnetic_order": "ferromagnetic", "vCPU_hours": 48, "longest_run": "Our DFT code, PBE relaxation (24 atoms, 256 k-points, spin-polarised, 4 steps): 26 min on 16 vCPUs (Intel Xeon)"}, {"method": "PBEsol", "program": "our DFT code", "values": {"volume": 18.62, "a": 7.646}, "magnetic_order": "ferromagnetic, undecided", "vCPU_hours": 4.0, "longest_run": "Our DFT code, PBEsol single point (12 atoms, 256 k-points, spin-polarised, light settings): 2.9 min on 4 vCPUs (Intel Xeon)"}, {"method": "revPBE", "program": "our DFT code", "values": {"volume": 19.86, "a": 7.811}, "magnetic_order": "ferromagnetic", "vCPU_hours": 44, "longest_run": "Our DFT code, revPBE relaxation (24 atoms, 256 k-points, spin-polarised, 4 steps): 29 min on 32 vCPUs (AMD EPYC)"}, {"method": "RPBE", "program": "our DFT code", "values": {"volume": 19.98, "a": 7.827}, "magnetic_order": "ferromagnetic", "vCPU_hours": 16, "longest_run": "Our DFT code, RPBE single point (24 atoms, 256 k-points, spin-polarised): 18 min on 32 vCPUs (AMD EPYC)"}], "GGAs with dispersion forces": [{"method": "BEEF-vdW", "program": "VASP 6.6.1", "values": {"volume": 20.15, "a": 7.85}, "magnetic_order": "ferromagnetic"}, {"method": "optB88-vdW", "program": "VASP 6.6.1", "values": {"volume": 19.6, "a": 7.777}, "magnetic_order": "antiferromagnetic"}, {"method": "PBE+D3", "program": "our DFT code", "values": {"volume": 18.86, "a": 7.678}, "magnetic_order": "ferromagnetic", "vCPU_hours": 18, "longest_run": "Our DFT code, PBE+D3 single point (24 atoms, 108 k-points, spin-polarised, light settings): 12 min on 16 vCPUs (AMD EPYC)"}, {"method": "rev-vdW-DF2", "program": "VASP 6.6.1", "values": {"volume": 19.19, "a": 7.722}, "magnetic_order": "antiferromagnetic"}, {"method": "revPBE+D3", "program": "our DFT code", "values": {"volume": 18.58, "a": 7.64}, "magnetic_order": "ferromagnetic", "vCPU_hours": 15, "longest_run": "Our DFT code, revPBE+D3 single point (24 atoms, 108 k-points, spin-polarised, light settings): 8.4 min on 16 vCPUs (AMD EPYC)"}, {"method": "rVV10", "program": "VASP 6.6.1", "values": {"volume": 20.14, "a": 7.848}, "magnetic_order": "none, undecided"}], "meta-GGAs": [{"method": "LAK", "program": "VASP 6.6.1", "values": {"volume": 20.48, "a": 7.892}, "magnetic_order": "ferromagnetic, undecided"}, {"method": "MS2", "program": "VASP 6.6.1", "notes": ["In our tests on magnetic metals, MS2's runs in VASP on one structure settled in states up to 0.17 eV per atom apart."], "values": {"volume": 18.9, "a": 7.683}, "magnetic_order": "ferromagnetic"}, {"method": "revTPSS", "program": "VASP 6.6.1", "values": {"volume": 18.8, "a": 7.67}, "magnetic_order": "ferromagnetic"}, {"method": "r²SCAN", "program": "our DFT code", "values": {"volume": 19.48, "a": 7.761}, "magnetic_order": "ferromagnetic", "vCPU_hours": 6.3, "longest_run": "Our DFT code, r²SCAN single point (24 atoms, 108 k-points, spin-polarised, light settings): 7.2 min on 16 vCPUs (AMD EPYC)"}, {"method": "r²SCAN+D3", "program": "our DFT code", "values": {"volume": 19.16, "a": 7.718}, "magnetic_order": "ferromagnetic", "vCPU_hours": 2.1, "longest_run": "Our DFT code, r²SCAN+D3 single point (24 atoms, 108 k-points, spin-polarised, light settings): 3.9 min on 16 vCPUs (AMD EPYC)"}, {"method": "r²SCAN+D4", "program": "our DFT code", "values": {"volume": 19.3, "a": 7.737}, "magnetic_order": "ferromagnetic", "vCPU_hours": 2.4, "longest_run": "Our DFT code, r²SCAN+D4 single point (24 atoms, 108 k-points, spin-polarised, light settings): 2.8 min on 16 vCPUs (Intel Xeon)"}, {"method": "r²SCAN+rVV10", "program": "our DFT code", "values": {"volume": 19.19, "a": 7.723}, "magnetic_order": "ferromagnetic", "vCPU_hours": 7.5, "longest_run": "Our DFT code, r²SCAN+rVV10 single point (24 atoms, 256 k-points, spin-polarised): 6.4 min on 16 vCPUs (Intel Xeon)"}, {"method": "SCAN", "program": "VASP 6.6.1", "values": {"volume": 18.86, "a": 7.678}, "magnetic_order": "antiferromagnetic, undecided"}], "hybrid functionals": [{"method": "B3LYP", "program": "our DFT code", "values": {"volume": 20.58, "a": 7.905}, "magnetic_order": "ferromagnetic", "vCPU_hours": 17, "longest_run": "Our DFT code, B3LYP relaxation (12 atoms, 64 k-points, spin-polarised, 6 steps): 14 min on 16 vCPUs (AMD EPYC)"}, {"method": "HSE06", "program": "our DFT code", "values": {"volume": 19.48, "a": 7.761}, "magnetic_order": "antiferromagnetic", "vCPU_hours": 19, "longest_run": "Our DFT code, HSE06 single point (12 atoms, 64 k-points, spin-polarised): 26 min on 16 vCPUs (Intel Xeon)"}, {"method": "HSE06+D3", "program": "our DFT code", "values": {"volume": 18.57, "a": 7.638}, "magnetic_order": "antiferromagnetic, undecided", "vCPU_hours": 16, "longest_run": "Our DFT code, HSE06+D3 single point (12 atoms, 64 k-points, spin-polarised): 13 min on 16 vCPUs (Intel Xeon)"}, {"method": "HSEsol", "program": "our DFT code", "values": {"volume": 18.98, "a": 7.695}, "magnetic_order": "antiferromagnetic, undecided", "vCPU_hours": 14, "longest_run": "Our DFT code, HSEsol single point (12 atoms, 64 k-points, spin-polarised): 11 min on 16 vCPUs (Intel Xeon)"}, {"method": "PBE0", "program": "our DFT code", "values": {"volume": 19.52, "a": 7.767}, "magnetic_order": "antiferromagnetic, undecided", "vCPU_hours": 20, "longest_run": "Our DFT code, PBE0 single point (12 atoms, 64 k-points, spin-polarised): 23 min on 16 vCPUs (Intel Xeon)"}, {"method": "r²SCAN0", "program": "our DFT code", "values": {"volume": 19.37, "a": 7.747}, "magnetic_order": "antiferromagnetic, undecided", "vCPU_hours": 15, "longest_run": "Our DFT code, r²SCAN0 relaxation (12 atoms, 64 k-points, spin-polarised, 4 steps): 18 min on 16 vCPUs (Intel Xeon)"}, {"method": "r²SCANh", "program": "our DFT code", "values": {"volume": 19.48, "a": 7.761}, "magnetic_order": "antiferromagnetic", "vCPU_hours": 11, "longest_run": "Our DFT code, r²SCAN single point (24 atoms, 108 k-points, spin-polarised, light settings): 7.2 min on 16 vCPUs (AMD EPYC)"}]}, "without_a_value": [{"methods": ["AM05 in VASP", "vdW-DF2 in VASP", "optB86b-vdW in VASP", "vdW-DF-cx in VASP", "PBEsol in VASP", "r²SCAN in VASP", "OFR2 in VASP"], "why": "It gave no result. The electrons settled in another state when the bands were calculated."}, {"methods": ["r²SCAN in ABINIT"], "why": "Our set-up doesn't run it."}, {"methods": ["r²SCAN-L in VASP"], "why": "It gave no result. The electrons did not reach self-consistency."}]}